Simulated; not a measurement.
{"formula": "Mn3PtTe8", "space_group": "R-3m", "property": "magnetocrystalline anisotropy and orbital moments", "method": {"name": "r²SCAN with spin–orbit coupling, in the projected form, by second variation, summed by tetrahedra, without the spins' canting", "program": "dft", "known_error": "On 20 ferromagnetic metals in our tests, given their measured structures and orders, it had the measured easy direction for 16 and the anisotropy constant within a factor of two for 10, but another order can reverse its sign. r²SCAN has no unique form for spins that can tilt. On 60 random magnets with small cells, in the DFT code but with smearing, older PAW data and coarser k-meshes, the spin–orbit part in its multicollinear form, which we trust less, differed from the projected form's by a median of 21%, and had the other sign for 6."}, "notes": ["The anisotropy field is 2K/M, the magnetic hardness is √(K/μ₀M²), and the bound on the energy product is for a coercivity as large as that field.", "With so heavy an element, second variation can be a third off a self-consistent result.", "The anisotropy is for 0 K, and includes the dipolar energy. We haven't tested the orbital moments against measurements.", "An element's sites are numbered as they come in the structure.", "The remaining notes are on the crystal's structure and ground state.", "r²SCAN+rVV10 can give a metal moments that are too large, or that the real one lacks, and can choose the wrong order."], "structure": {"cell": {"a": 7.774, "c": 18.574}, "sites": [["Mn", "9d", 0.5, 0, 0.5], ["Pt", "3b", 0, 0, 0.5], ["Te", "6c", 0, 0, 0.2487], ["Te", "18h", 0.168, 0.832, 0.0856]], "relaxed_in": "r²SCAN+rVV10", "starting_structure": "a calculated one from the Alexandria database"}, "values": {"anisotropy_constant_MJ_per_m3": 3.01, "anisotropy_energy_meV_per_magnetic_atom": 2.0, "easy_axis": "c", "direction_is_clear_of_the_k_point_error": true, "anisotropy_field_T": 23, "magnetic_hardness_parameter": 5.83, "bound_on_the_energy_product_kJ_per_m3": 22, "spin_magnetisation_T": 0.33, "orbital_moments_μB": {"spins along c": {"Mn": 0.053, "Te1": 0.04, "Te2": 0.028}, "spins along a": {"Mn": 0.051, "Te1": 0.04, "Te2": 0.022}}}, "ground_state": {"method": "r²SCAN+rVV10", "program": "dft", "energy_above_hull_meV_per_atom": 36, "magnetic_order": "ferromagnetic"}, "notes_on_the_results": {"notes": ["Spin–orbit coupling is added to the collinear state by second variation. In r²SCAN the spin moments within atomic spheres are Mn 3.62, Te1 −0.21, Te2 −0.14 μB.", "The easy axis is c. Spins at right angles to it, along a, cost 2.03 meV per magnetic atom more, so K = 3.01 MJ/m³, to within about 0.19 from the k-points and how they are summed.", "In meV per magnetic atom, the energy along a less that along c is made of +2.00 from spin–orbit coupling in second variation with smearing, +0.05 from removing the smearing and −0.03 from the dipolar fields between the atoms (without a sample's shape). Half the change in each element's spin–orbit energy is Mn +0.04, Pt −0.07, Te +1.84. That splits what two elements cause together equally between them, and would add up to the first part if second order were exact.", "Orbital moments are means over a site's atoms, projected on orthogonalised (Löwdin) atomic orbitals, in second variation, and positive where parallel to the atom's spin.", "The dipolar part is summed over the spin density of the run without spin–orbit coupling. It leaves out each atom's field on itself, taking an atom to be all the points that lie nearest to it.", "In its projected form, r²SCAN sees the spin density only along the direction that is being tested, so a tilt of the spins away from that direction has no exchange field. Symmetry lets the spins cant when they lie along some of these directions. The projected form leaves out the energy of that canting, which can exceed the whole anisotropy, and reverse its sign.", "The finest k-mesh has 3,375 points. The directions' energies are summed on it by tetrahedra, which have no smearing but converge more slowly with the k-mesh. The density, the spin and orbital moments and the elements' shares have a Gaussian smearing of 0.1 eV. The PAW data and the cutoff, of 627 eV, are the defaults of the DFT code."]}, "run_times": {"this_property": ["r²SCAN single point (12 atoms, 5×5×5 k-mesh, spin-polarised): 55 s on 4 vCPUs (Intel Xeon).", "NumPy and SciPy, dipolar sum over the spin density: 21 s on 4 vCPUs (Intel Xeon).", "r²SCAN single point with force-theorem magnetic anisotropy, continued from the converged state, 2 runs (12 atoms, 5×5×5 k-mesh, spin-polarised): 7.0 min (10×10×10 k-mesh for the non-self-consistent bands) and 13 min (15×15×15 k-mesh for the non-self-consistent bands) on 4 vCPUs (Intel Xeon).", "Together these used 85 vCPU-minutes."]}}